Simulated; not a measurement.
{"formula": "Rb2Ag2SnTe4", "space_group": "Fmm2", "property": "refractive index and optical absorption", "method": {"name": "r²SCAN+rVV10 by independent particles, moved to HSE06's gap, without excitons, local fields, phonons or spin–orbit coupling", "program": "dft", "known_error": "In our tests on 54 crystals with direct gaps over 1.2 eV, it missed the refractive index measured below the gap by 3% on average, while Abbe numbers were about a quarter too high, and absorption near the edge was often only half the measured."}, "notes": ["If p, d or f levels of Te form a band edge, spin–orbit coupling mixes them, which can brighten a weak or forbidden transition, though not one that parity forbids, and can shrink the spread between polarisations.", "The onsets share the error of HSE06's gap. In our tests on 80 compounds of Cu or Ag, HSE06 missed the measured gap by 0.35 eV on average, and was usually too narrow.", "Coordinates of k are in the reciprocal axes of the conventional cell.", "The remaining notes are on the crystal's structure and ground state.", "r²SCAN+rVV10 puts Cu's and Ag's filled d levels too high, so such a compound's gap is typically 0.6 to 1.1 eV too narrow, and can close."], "structure": {"cell": {"a": 12.515, "b": 12.537, "c": 7.62}, "sites": [["Rb", "8b", 0.25, 0.25, 0], ["Ag", "8d", 0.1137, 0, 0.092], ["Sn", "4a", 0, 0, 0.5175], ["Te", "8c", 0, 0.1695, 0.2788], ["Te", "8d", 0.1749, 0, 0.7414]], "relaxed_in": "r²SCAN+rVV10", "starting_structure": "a calculated one, made by putting other elements into a structure from the Materials Project or the Crystallography Open Database and relaxing it with the learned potential PET-OMat"}, "values": {"refractive_index_at_long_wavelengths": 2.78, "electronic_permittivity": 7.75, "refractive_index_at_589_nm": 3.76, "refractive_index_at_589_nm_by_polarisation": {"along a": 3.87, "along b": 2.91, "along c": 4.36}, "birefringence_at_long_wavelengths": 0.409, "birefringence_at_589_nm": 1.46, "abbe_number": null, "onset_of_direct_absorption_at_1_per_μm_eV": 1.67, "onset_above_band_gap_eV": 0.56, "onset_of_direct_absorption_at_10_per_μm_eV": 2.04, "direct_absorption_at_589_nm_per_μm": 14, "efficiency_of_an_ideal_solar_cell_0.5_μm_thick_by_direct_absorption_percent": 19.5}, "ground_state": {"method": "r²SCAN+rVV10", "program": "dft", "energy_above_hull_meV_per_atom": 0, "magnetic_order": "none"}, "notes_on_the_results": {"notes": ["Every transition is moved up by 0.47 eV, which makes the least direct gap 1.11 eV, as in HSE06. That is also its band gap.", "The transition across r²SCAN+rVV10's least direct gap, at the zone-boundary point k = (1, 1, 0), is forbidden or nearly so: its Kane energy 2|p|²/m is under 0.01 eV. The first transition at that point whose mean Kane energy is 1 eV or more lies 2.11 eV higher.", "Direct absorption that is under 1 per μm, but can still matter in a thick piece, begins at the least direct gap of 1.11 eV.", "Some polarisation reaches 1 per μm at 1.61 eV, and at 1.75 eV all of them do, a spread of 0.14 eV. By axis, it is first reached at 1.63 eV along a, 1.61 eV along b and 1.75 eV along c.", "Up to 8 eV, the mean ε₂, smoothed by 0.1 eV, has peaks of 8.5 at 2.3 eV, 9.9 at 4.6 eV and 8.4 at 5.8 eV.", "Light of 589 nm lies above the direct gap, so the index there is the real part of a complex one, which we haven't tested and which can change fast with the wavelength. The mean index doesn't rise from 656 nm to 486, where it is 3.47 and 2.49, so it has no Abbe number.", "Sunlight (AM1.5G) offers 44.1 mA/cm² above the band gap of 1.11 eV, of which a film 500 nm thick on a mirror, with no reflection at its front, absorbs 26.4. With only the radiative loss of a perfect absorber with that gap, a film's efficiency would be 19.5%."]}, "run_times": {"this_property": ["HSE06 single point with band energies (9 atoms, 45 k-points, bands at 4 k-points): 22 s on 16 vCPUs (AMD EPYC).", "HSE06 single point (9 atoms, 45 k-points): 10 s on 16 vCPUs (AMD EPYC 9R45).", "r²SCAN+rVV10 single point with independent-particle optics (9 atoms, 5×5×5 k-mesh, 119 bands, k·p interpolation between the k-points): 2.6 min on 4 vCPUs (Intel Xeon).", "r²SCAN+rVV10 single point with independent-particle optics (9 atoms, 5×5×5 k-mesh, 1 k-point for the optics, 16 empty bands): 72 s on 4 vCPUs (Intel Xeon).", "Together these used 24 vCPU-minutes."]}}